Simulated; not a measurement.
{"series": "Permittivity and gap: perovskite ASnO₃, as a (110) film at +2% biaxial strain", "what_changes": "A", "about": "These values are gathered from the members' own records, and the series may have further members that aren't given here. A pair of members is compared in the methods that have both. The methods disagree on it if two put it in opposite orders, each by more than any stated margin, and it's otherwise too close to tell if one is within that margin. Signs are counted likewise. A percentage is null where the mean size is within the margin. Agreement between methods doesn't show that they're right.", "quantities": [{"quantity": "1000 over the static permittivity normal to the film", "methods_and_checks": ["DFT in VASP at 0 K, in small ordered cells, from structures that the learned potential PET-MAD proposed. Each functional has its own relaxations. A ferroelectric cell's permittivity is that of one frozen domain. So a dopant or strain that makes it more polar can lower it here, and yet raise it at room temperature, by bringing the Curie point nearer. No such permittivity has a check against measurements. Of the checks against measurements that bear on such cells, r²SCAN+rVV10 passed 2 and missed 1, as the members' records say."], "members": [{"member": "Ba", "note": "Its own record lists a doubt.", "r²SCAN+rVV10": 55.4, "PBEsol": 48.8, "LDA": 52.0}, {"member": "Sr", "r²SCAN+rVV10": 64.7, "PBEsol": 60.6, "LDA": 64.2}], "agreement": {"margin": 0.6, "all methods": {"on_each_member's_sign": {"agree": 2, "disagree": 0}, "on_each_pair's_order": {"agree": 1, "disagree": 0}}, "PBEsol against r²SCAN+rVV10": {"on_each_member's_sign": {"agree": 2, "disagree": 0}, "on_each_pair's_order": {"agree": 1, "disagree": 0}, "mean_difference": -5.35, "mean_absolute_difference_as_percent_of_the_mean_size": 8.9, "mean_absolute_difference_in_changes_between_members_as_percent_of_their_mean_size": 26.9}, "LDA against r²SCAN+rVV10": {"on_each_member's_sign": {"agree": 2, "disagree": 0}, "on_each_pair's_order": {"agree": 1, "disagree": 0}, "mean_difference": -1.95, "mean_absolute_difference_as_percent_of_the_mean_size": 3.2, "mean_absolute_difference_in_changes_between_members_as_percent_of_their_mean_size": 31.2}}}, {"quantity": "1000 over the mean static permittivity", "methods_and_checks": ["DFT in VASP at 0 K, in small ordered cells, from structures that the learned potential PET-MAD proposed. Each functional has its own relaxations. A ferroelectric cell's permittivity is that of one frozen domain. So a dopant or strain that makes it more polar can lower it here, and yet raise it at room temperature, by bringing the Curie point nearer. No such permittivity has a check against measurements. Of the checks against measurements that bear on such cells, r²SCAN+rVV10 passed 2 and missed 1, as the members' records say."], "members": [{"member": "Ba", "note": "Its own record lists a doubt.", "r²SCAN+rVV10": 48.5, "PBEsol": 43.1, "LDA": 45.9}, {"member": "Sr", "r²SCAN+rVV10": 58.5, "PBEsol": 54.8, "LDA": 58.8}], "agreement": {"margin": 0.6, "all methods": {"on_each_member's_sign": {"agree": 2, "disagree": 0}, "on_each_pair's_order": {"agree": 1, "disagree": 0}}, "PBEsol against r²SCAN+rVV10": {"on_each_member's_sign": {"agree": 2, "disagree": 0}, "on_each_pair's_order": {"agree": 1, "disagree": 0}, "mean_difference": -4.55, "mean_absolute_difference_as_percent_of_the_mean_size": 8.5, "mean_absolute_difference_in_changes_between_members_as_percent_of_their_mean_size": 17.0}, "LDA against r²SCAN+rVV10": {"on_each_member's_sign": {"agree": 2, "disagree": 0}, "on_each_pair's_order": {"agree": 1, "disagree": 0}, "mean_difference": -1.15, "mean_absolute_difference_as_percent_of_the_mean_size": 2.7, "mean_absolute_difference_in_changes_between_members_as_percent_of_their_mean_size": 29.0}}}, {"quantity": "the permittivity between fields of ±1 MV/cm normal to the film", "methods_and_checks": ["DFT in VASP at 0 K, in small ordered cells, from structures that the learned potential PET-MAD proposed. Each functional has its own relaxations. For such cells it has no check against measurements."], "members": [{"member": "Ba", "note": "Its own record lists a doubt.", "r²SCAN+rVV10": 18.1, "PBEsol": 20.4, "LDA": 19.2}, {"member": "Sr", "r²SCAN+rVV10": 15.6, "PBEsol": 16.4, "LDA": 15.5}], "agreement": {"margin": 0.5, "all methods": {"on_each_member's_sign": {"agree": 2, "disagree": 0}, "on_each_pair's_order": {"agree": 1, "disagree": 0}}, "PBEsol against r²SCAN+rVV10": {"on_each_member's_sign": {"agree": 2, "disagree": 0}, "on_each_pair's_order": {"agree": 1, "disagree": 0}, "mean_difference": 1.55, "mean_absolute_difference_as_percent_of_the_mean_size": 9.2, "mean_absolute_difference_in_changes_between_members_as_percent_of_their_mean_size": 60.0}, "LDA against r²SCAN+rVV10": {"on_each_member's_sign": {"agree": 2, "disagree": 0}, "on_each_pair's_order": {"agree": 1, "disagree": 0}, "mean_difference": 0.5, "mean_absolute_difference_as_percent_of_the_mean_size": 3.6, "mean_absolute_difference_in_changes_between_members_as_percent_of_their_mean_size": 48.0}}}, {"quantity": "the gap, in eV", "methods_and_checks": ["DFT in VASP at 0 K, in small ordered cells, from structures that the learned potential PET-MAD proposed. Each functional has its own relaxations, but for the hybrids and any G₀W₀, which are on the r²SCAN+rVV10 structures. Of the checks against measurements that bear on such cells, HSE06 passed 1 and missed none, as the members' records say."], "members": [{"member": "Ba", "note": "Its own record lists a doubt.", "r²SCAN+rVV10": 1.22, "PBEsol": 0.77, "LDA": 0.99, "HSE06": 2.21, "dielectric-dependent hybrid": 2.4, "G₀W₀": 2.18}, {"member": "Sr", "r²SCAN+rVV10": 2.42, "PBEsol": 1.81, "LDA": 2.06, "HSE06": 3.36, "dielectric-dependent hybrid": 3.82}], "agreement": {"margin": 0.02, "all methods": {"on_each_member's_sign": {"agree": 2, "disagree": 0}, "on_each_pair's_order": {"agree": 1, "disagree": 0}}, "PBEsol against r²SCAN+rVV10": {"on_each_member's_sign": {"agree": 2, "disagree": 0}, "on_each_pair's_order": {"agree": 1, "disagree": 0}, "mean_difference": -0.53, "mean_absolute_difference_as_percent_of_the_mean_size": 29.1, "mean_absolute_difference_in_changes_between_members_as_percent_of_their_mean_size": 13.3}, "LDA against r²SCAN+rVV10": {"on_each_member's_sign": {"agree": 2, "disagree": 0}, "on_each_pair's_order": {"agree": 1, "disagree": 0}, "mean_difference": -0.295, "mean_absolute_difference_as_percent_of_the_mean_size": 16.2, "mean_absolute_difference_in_changes_between_members_as_percent_of_their_mean_size": 10.8}, "HSE06 against r²SCAN+rVV10": {"on_each_member's_sign": {"agree": 2, "disagree": 0}, "on_each_pair's_order": {"agree": 1, "disagree": 0}, "mean_difference": 0.965, "mean_absolute_difference_as_percent_of_the_mean_size": 53.0, "mean_absolute_difference_in_changes_between_members_as_percent_of_their_mean_size": 4.2}, "dielectric-dependent hybrid against r²SCAN+rVV10": {"on_each_member's_sign": {"agree": 2, "disagree": 0}, "on_each_pair's_order": {"agree": 1, "disagree": 0}, "mean_difference": 1.29, "mean_absolute_difference_as_percent_of_the_mean_size": 70.9, "mean_absolute_difference_in_changes_between_members_as_percent_of_their_mean_size": 18.3}}}]}